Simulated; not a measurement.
{"formula": "Ti2GeSi", "space_group": "Amm2", "property": "relaxed structure and formation energy", "method": {"name": "r²SCAN", "program": "dft", "known_error": "On alloys and other crystals with few anions or none in our tests, it missed measured formation enthalpies by 0.05 eV per atom and volumes by 1.5% on average. Its competing phases and elements may have used one too. Put on one zero, their energies agreed within 0.13 meV per atom in nine of ten, but about one magnetic run in fifty ended in another state."}, "notes": ["A learned potential took the relaxation's first steps, and DFT finished it. No distortion of lower symmetry was looked for, except any that an order of spins or orbitals brings, so the crystal may be unstable against one.", "The hull is built from a list of measured and predicted phases of these elements, in the same method. Most of those were relaxed by a learned potential and then loosely by DFT, which in a few left the potential's cell as it was.", "In our tests the cohesive energies of 22 transition metals missed by 0.4 eV per atom on average, and a compound carries its elements' errors in proportion.", "The states at the Fermi level are averaged over about 0.1 eV.", "A label such as Ti1 counts that element's sites, in the structure's order.", "The formation energy is relative to ω-Ti (lower in r²SCAN than its usual form), diamond Ge and diamond Si.", "Our list of phases has no other structure of this formula, so none was compared."], "values": {"formation_energy_eV_per_atom": -0.695, "energy_above_hull_meV_per_atom": 34, "cohesive_energy_eV_per_atom": 5.17, "band_gap_eV": 0.0, "states_at_fermi_level_per_eV_per_atom": 0.31, "unenhanced_sommerfeld_coefficient_mJ_per_K2_per_mol_of_atoms": 0.72, "density_g_per_cm3": 5.32, "volume_Å3_per_atom": 15.33, "magnetic_order": "none", "dimensions_of_bonding": 3, "is_polar": true, "nearest_neighbours_Å": {"Ge–Si": 2.46, "Ti–Si": 2.53, "Ti–Ge": 2.57}, "neighbours": {"Ti1": "3 Ge (1 at 2.57 and 2 at 2.80 Å), 4 Si at 2.59 Å and 6 Ti (4 at 3.25 and 2 at 3.26 Å)", "Ti2": "3 Si (1 at 2.53 and 2 at 2.83 Å), 4 Ge at 2.60 Å and 6 Ti (4 at 3.25 and 2 at 3.26 Å)", "Ge": "2 Si at 2.46 Å and 7 Ti (1 at 2.57, 4 at 2.60 and 2 at 2.80 Å)", "Si": "2 Ge at 2.46 Å and 7 Ti (1 at 2.53, 4 at 2.59 and 2 at 2.83 Å)"}, "shortest_distances_of_other_pairs_Å": {"Ge–Ge": 3.56, "Si–Si": 3.56}, "lowest_mixture_of_other_formulas": [{"formula": "TiSi", "space_group": "Pnma", "share_of_atoms": 0.5, "formation_energy_eV_per_atom": -0.796, "structure_is_from": "the Materials Project"}, {"formula": "Ti5Ge4", "space_group": "Pnma", "share_of_atoms": 0.45, "formation_energy_eV_per_atom": -0.737, "structure_is_from": "the Materials Project"}, {"formula": "Ge", "share_of_atoms": 0.05}], "energy_above_that_mixture_meV_per_atom": 34}, "structure": {"cell": {"a": 3.633, "b": 3.563, "c": 9.473}, "sites": [["Ti", "2a", 0, 0, 0], ["Ti", "2b", 0.5, 0, 0.2858], ["Ge", "2a", 0, 0, 0.7285], ["Si", "2b", 0.5, 0, 0.5533]], "relaxed_in": "r²SCAN", "before_relaxation": {"source": "a calculated one from the Alexandria database", "space_group": "Amm2", "cell": {"a": 3.648, "b": 3.582, "c": 9.517}, "sites": [["Ti", "2a", 0, 0, 0], ["Ti", "2b", 0.5, 0, 0.2853], ["Ge", "2a", 0, 0, 0.7286], ["Si", "2b", 0.5, 0, 0.5523]]}}, "notes_on_the_results": {"notes": ["The relaxed crystal is itself among the listed phases, one from Alexandria.", "No lower state came from starting with parallel spins."]}, "run_times": {"relaxation_and_ground_state": ["The learned potential PET-MAD, first guess at the structure, which DFT may not use (4 atoms): 11 s on 4 vCPUs (Intel Xeon).", "r²SCAN single point, 4 runs (4 atoms): from 7 s (160 k-points, spin-polarised) to 9 s (560 k-points, spin-polarised, light settings) on 4 vCPUs (AMD EPYC), summing to 32 s.", "r²SCAN relaxation (4 atoms, 672 k-points, 6 steps): 14 s on 4 vCPUs (AMD EPYC).", "r²SCAN relaxation (4 atoms, 3,600 k-points, 5 steps): 14 s on 16 vCPUs (AMD EPYC).", "r²SCAN single point with band energies (4 atoms, 756 k-points, bands at 568 k-points): 17 s on 4 vCPUs (AMD EPYC).", "Together these used 8.7 vCPU-minutes."]}}